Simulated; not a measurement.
{"formula": "NaCN2H", "space_group": "Pbcm", "property": "elastic stiffness", "method": {"name": "r²SCAN, from the stresses under strains of about 1% with the atoms relaxed, at 0 K", "program": "dft", "known_error": "In our tests of r²SCAN on semiconductors and insulators without moments, the bulk modulus was typically 6% from the measured one (167 crystals), and the shear modulus 4%, mostly too high (57)."}, "notes": ["The constants are the independent ones, in Voigt's notation, with x along a and y in the plane of a and b.", "The first three moduli are a polycrystal's, as Hill's means of Reuss's and Voigt's bounds, and they give the sound speeds and the Debye temperature. The hydrostatic bulk modulus is a single crystal's, in the limit of zero pressure. The minimum conductivity is Cahill's estimate of what vibrations alone would carry in the same solid fully disordered, at high temperature, and isn't the crystal's.", "Cahill's estimate counts every atom, as if the stiff vibrations within a molecule carried heat like the rest, so it may be far too high.", "An elastically stable crystal can still have unstable vibrations.", "The remaining notes are on the crystal's structure and ground state.", "The gap in r²SCAN is typically 20 to 30% too narrow, by our tests."], "values": {"bulk_modulus_GPa": 30.8, "shear_modulus_GPa": 16.5, "young_modulus_GPa": 41.9, "poisson_ratio": 0.27, "elastically_stable": true, "elastic_constants_GPa": {"C11": 44.9, "C12": 23.3, "C13": 11.3, "C22": 91.7, "C23": 21.9, "C33": 49.0, "C44": 13.2, "C55": 13.7, "C66": 15.6}, "density_g_per_cm3": 1.84, "hydrostatic_bulk_modulus_GPa": 28.5, "bulk_modulus_bounds_GPa": [28.5, 33.2], "shear_modulus_bounds_GPa": [15.8, 17.1], "universal_anisotropy_index": 0.56, "bulk_over_shear_modulus": 1.87, "young_moduli_along_x_y_z_GPa": [38.2, 74.0, 42.9], "linear_compressibilities_along_x_y_z_per_TPa": [16.9, 2.99, 15.2], "longitudinal_sound_speed_km_per_s": 5.36, "transverse_sound_speed_km_per_s": 2.99, "mean_sound_speed_km_per_s": 3.33, "debye_temperature_K": 439, "minimum_lattice_thermal_conductivity_W_per_m_K": 1.2}, "structure": {"cell": {"a": 3.461, "b": 10.395, "c": 6.424}, "sites": [["Na", "4c", 0.2326, 0.25, 0], ["C", "4d", 0.1964, 0.5494, 0.25], ["N", "4d", 0.119, 0.4299, 0.25], ["N", "4d", 0.2946, 0.6593, 0.25], ["H", "4d", 0.1712, 0.9133, 0.25]], "relaxed_in": "r²SCAN", "starting_structure": "a measured one from the Crystallography Open Database"}, "ground_state": {"method": "r²SCAN", "program": "dft", "energy_above_hull_meV_per_atom": 41, "magnetic_order": "none"}, "run_times": {"this_property": ["r²SCAN relaxation in a fixed cell for the elastic constants, 7 runs (20 atoms, 72 k-points): from 10 s (5 steps) to 16 s (6 steps) on 16 vCPUs (AMD EPYC), summing to 90 s."]}}